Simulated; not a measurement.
{"formula": "C14H8N2O2", "space_group": "P2_1/c", "property": "electric field gradients and quadrupole couplings", "method": {"name": "r²SCAN+rVV10", "program": "dft", "known_error": "In our tests on 74 crystals, 83 quadrupole couplings of various elements lay typically 10% from the measured ones, and within 25% four times in five, though small ones can be far off."}, "notes": ["The gradients are for atoms at rest. Vzz is the tensor's principal value of largest size. A coupling is the size of eQVzz/h, for the isotope's tabulated quadrupole moment Q (Stone, IAEA, INDC(NDS)-0833, 2021). A site's number counts its element's sites in the structure's order.", "Our tests had no ²H, and no ¹⁴N in a molecule. Where water or a CH₃, NH₃ or NH₄ group turns, a measured coupling is an average, and can be far smaller.", "The remaining notes are on the crystal's structure and ground state.", "In a crystal of molecules, the gap in r²SCAN+rVV10 was typically 35 to 45% narrower than by G₀W₀ in our tests."], "values": {"sites": {"C1": {"Vzz_1e21_V_per_m2": 2.76, "asymmetry": 0.03}, "C2": {"Vzz_1e21_V_per_m2": 2.78, "asymmetry": 0.04}, "C3": {"Vzz_1e21_V_per_m2": -2.63, "asymmetry": 0.74}, "C4": {"Vzz_1e21_V_per_m2": 2.62, "asymmetry": 0.4}, "C5": {"Vzz_1e21_V_per_m2": 2.55, "asymmetry": 0.25}, "C6": {"Vzz_1e21_V_per_m2": -3.76, "asymmetry": 0.65}, "C7": {"Vzz_1e21_V_per_m2": -2.27, "asymmetry": 0.36}, "H1": {"Vzz_1e21_V_per_m2": 2.82, "asymmetry": 0.04, "isotope": "2H", "quadrupole_coupling_size_MHz": 0.195, "highest_NQR_line_MHz": 0.148}, "H2": {"Vzz_1e21_V_per_m2": 2.95, "asymmetry": 0.07, "isotope": "2H", "quadrupole_coupling_size_MHz": 0.204, "highest_NQR_line_MHz": 0.157}, "H3": {"Vzz_1e21_V_per_m2": 2.9, "asymmetry": 0.05, "isotope": "2H", "quadrupole_coupling_size_MHz": 0.2, "highest_NQR_line_MHz": 0.153}, "H4": {"Vzz_1e21_V_per_m2": 2.89, "asymmetry": 0.06, "isotope": "2H", "quadrupole_coupling_size_MHz": 0.2, "highest_NQR_line_MHz": 0.153}, "O": {"Vzz_1e21_V_per_m2": 14.0, "asymmetry": 0.28, "isotope": "17O", "quadrupole_coupling_size_MHz": 8.66, "highest_NQR_line_MHz": 2.56}, "N": {"Vzz_1e21_V_per_m2": -7.93, "asymmetry": 0.01, "Vzz_axis": "at 50° to its shortest bond (to C)", "isotope": "14N", "quadrupole_coupling_size_MHz": 3.92, "highest_NQR_line_MHz": 2.95}}}, "structure": {"cell": {"a": 4.572, "b": 16.033, "c": 8.037, "beta": 120.59}, "sites": [["C", "4e", 0.0284, 0.1971, 0.2993], ["C", "4e", 0.0838, 0.1584, 0.4696], ["C", "4e", 0.1461, 0.0267, 0.0459], ["C", "4e", 0.1347, 0.5978, 0.0315], ["C", "4e", 0.2443, 0.676, 0.3804], ["C", "4e", 0.4047, 0.578, 0.212], ["C", "4e", 0.465, 0.6149, 0.3845], ["H", "4e", 0.0938, 0.5689, 0.8997], ["H", "4e", 0.2037, 0.2447, 0.3086], ["H", "4e", 0.3054, 0.1758, 0.606], ["H", "4e", 0.2796, 0.705, 0.511], ["O", "4e", 0.3434, 0.0208, 0.242], ["N", "4e", 0.245, 0.0802, 0.9632]], "relaxed_in": "r²SCAN+rVV10", "starting_structure": "a measured one from the Crystallography Open Database"}, "ground_state": {"method": "r²SCAN+rVV10", "program": "dft", "energy_above_hull_meV_per_atom": 266, "magnetic_order": "none"}, "notes_on_the_results": {"notes": ["Among the atoms of N, Vzz lies along 2 different directions.", "By Löwdin's projections, N's p orbital along the axis of Vzz holds 1.58 electrons, and the two across it 1.16 each on average. These counts move charge from anions to cations, so they compare only between sites with like neighbours, and to about 0.03 electron. In our tests such counts followed large changes of a gradient, but not always those of about 10%."]}, "run_times": {"this_property": ["r²SCAN+rVV10 single point with electric field gradients (52 atoms, 80 k-points): 39 s on 16 vCPUs (Intel Xeon).", "r²SCAN+rVV10 single point (52 atoms, 80 k-points): 37 s on 16 vCPUs (Intel Xeon).", "Together these used 20 vCPU-minutes."]}}